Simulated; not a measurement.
{"formula": "Sm2O3", "space_group": "Ia-3", "property": "electric field gradients and quadrupole couplings", "method": {"name": "r²SCAN", "program": "our DFT code", "known_error": "In our tests on 74 crystals, 83 quadrupole couplings of various elements lay typically 10% from the measured ones, and within 25% four times in five, though small ones can be far off."}, "notes": ["The gradients are for atoms at rest. Vzz is the tensor's principal value of largest size. A coupling is the size of eQVzz/h, for the isotope's tabulated quadrupole moment Q (Stone, IAEA, INDC(NDS)-0833, 2021). A site's number counts its element's sites in the structure's order.", "Any hyperfine field from the 4f moments of Sm is left out.", "The remaining notes are on the crystal's structure and ground state.", "Sm is calculated as trivalent, with its 4f electrons held in the core, so their moment and levels are left out. Its PAW file is pslibrary's, regenerated with an added f projector that was set by agreement with VASP.", "Sm's empty 4f level may really lie below the conduction band, and narrow the gap.", "The gap in r²SCAN is usually too narrow, unless a real 4f level lies inside it."], "caution": "Some of these results are doubtful; see the notes after them.", "structure": {"cell": {"a": 10.933}, "sites": [["Sm", "8a", 0, 0, 0], ["Sm", "24d", 0.2814, 0, 0.25], ["O", "48e", 0.0998, 0.1408, 0.6289]], "relaxed_in": "r²SCAN", "starting_structure": "a calculated one from the Materials Project"}, "values": {"sites": {"Sm1": {"Vzz_1e21_V_per_m2": null}, "Sm2": {"Vzz_1e21_V_per_m2": null}, "O": {"Vzz_1e21_V_per_m2": 1.3, "asymmetry": 0.73, "Vzz_axis": "at 27° to its shortest bond (to Sm)", "isotope": "17O", "quadrupole_coupling_size_MHz": 0.802, "highest_NQR_line_MHz": 0.222}}}, "ground_state": {"method": "r²SCAN", "program": "our DFT code", "energy_above_hull_meV_per_atom": 0, "magnetic_order_without_4f_moments": "none"}, "notes_on_the_results": {"notes": ["In 10²¹ V/m², Vzz comes out as +24.5 (asymmetry 0.00) at Sm1 and −12.0 (asymmetry 0.35) at Sm2. That isn't given as a value, since the 4f electrons are frozen as a round shell, which leaves out their own gradient.", "By Löwdin's projections, O's p orbital along the axis of Vzz holds 1.65 electrons, and the two across it 1.68 each on average. These counts move charge from anions to cations, so they compare only between sites with like neighbours, and to about 0.03 electron. In our tests an imbalance of under 0.2 electron followed the gradient poorly."]}, "run_times": {"this_property": ["Our DFT code, r²SCAN single point with electric field gradients (40 atoms, 4×4×4 k-mesh): 8 s on 16 vCPUs (AMD EPYC).", "Our DFT code, r²SCAN single point (40 atoms, 4×4×4 k-mesh): 14 s on 16 vCPUs (AMD EPYC).", "Together these used 5.9 vCPU-minutes."]}}